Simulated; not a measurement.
{"formula": "CaZn2Sb2", "space_group": "P-3m1", "property": "point defect", "of": {"defect": "Sb vacancy"}, "method": {"name": "r²SCAN+rVV10 supercell at one k-point, searched from several starting structures in PBEsol, corrected for its size, and set against HSE06's band edges", "program": "VASP 6.6.1, with our DFT code for the band edges and the permittivity, and pydefect 0.10.1 for the correction", "known_error": "Seven anion vacancies' levels were 0.6 eV from measured ones on average; formation energies were 0.5 eV off for Schottky and Frenkel pairs, nearly all in halides, and a like calculation of neutral oxygen vacancies was 0.8 eV off."}, "notes": ["The remaining notes are on the crystal's structure and ground state.", "With spin–orbit coupling a gap in r²SCAN+rVV10 is usually too narrow, so it needn't be nearer the real one than the gap without."], "caution": "Some of these results are doubtful; see the notes after them.", "values": {"host_band_gap_eV": 0.5, "stable_charges": [1, -1, -2, -3], "further_charges_may_be_stable": true, "transition_levels": [{"charges": "+1/-1", "above_valence_band_eV": 0.05, "below_conduction_band_eV": 0.45}, {"charges": "-1/-2", "above_valence_band_eV": 0.31, "below_conduction_band_eV": 0.2}, {"charges": "-2/-3", "above_valence_band_eV": 0.46, "below_conduction_band_eV": 0.04}], "formation_energy_with_fermi_level_at_valence_band_top_eV": {"+1": 2.12, "-1": 2.22, "-2": 2.53, "-3": 2.99}, "formation_energy_with_fermi_level_in_mid_gap_eV": 1.97, "growth_for_these_energies": {"favours_the_defect": "most", "chemical_potentials_from_elements_at_0_K_eV": {"Sb": -0.3}, "in_equilibrium_with": ["solid Ca₄Zn₅₁ from the Materials Project", "solid Ca₁₁Zn₆Sb₁₂ (structure by analogy)"]}, "opposite_growth": {"chemical_potentials_from_elements_at_0_K_eV": {"Sb": 0.0}, "in_equilibrium_with": ["elemental Sb"], "adds_to_formation_energy_eV": 0.3}, "unpaired_electrons": {"+1": 0, "-1": 0, "-2": 1, "-3": 0}, "capture_of_a_carrier": {"charge_before": -2, "captures": "hole", "zero_phonon_line_eV": 0.31, "relaxation_energy_eV": 0.19, "mean_phonon_energy_meV": null, "huang_rhys_factor": null, "classical_barrier_to_nonradiative_capture_eV": null, "emission_peak_if_radiative_eV": null, "emission_width_at_300_K_eV": null}}, "structure": {"cell": {"a": 4.42, "c": 7.413}, "sites": [["Ca", "1a", 0, 0, 0], ["Zn", "2d", "1/3", "2/3", 0.3684], ["Sb", "2d", "1/3", "2/3", 0.7422]], "relaxed_in": "r²SCAN+rVV10", "starting_structure": "a measured one from the Crystallography Open Database"}, "ground_state": {"method": "r²SCAN+rVV10", "program": "our DFT code", "energy_above_hull_meV_per_atom": 0, "magnetic_order": "none"}, "notes_on_the_results": {"notes": ["Charges from +3 to −3 were calculated, in a supercell of 50 atoms whose images lie 10.7 Å apart. There, at one mean-value k-point, away from Γ, VASP relaxed 20 defect structures with PBEsol, and then, with r²SCAN+rVV10, the best at each charge that the defect held. A relaxation stops, often at its first step in the second functional, once it is predicted to gain under 4 meV more in the first or 8 meV in the second, and that gain is counted. One that runs out of steps may have up to 50 meV left. The size correction (after Kumagai and Oba) uses a static permittivity of 19 to 22 by axis, from our DFT code's perturbation theory with r²SCAN. That functional gives this crystal a direct gap of only 0.16 eV, so the permittivity is a rough one, from a coarse k-mesh that avoids the points of high symmetry.", "Aligned by the mean electrostatic potential, HSE06's valence-band top lies 0.13 eV below r²SCAN+rVV10's, and its conduction-band bottom 0.24 eV above r²SCAN+rVV10's, whose gap is 0.14 eV with the supercell's settings. Spin–orbit coupling is left out, and may narrow that gap by up to a few tenths of an eV. Unless it is said below, a deep level stays put while those edges move, so its depth changes by that edge's shift.", "The level (+1/−1) is where those two charges cross, but the charge 0 may be stable between them, since not every starting structure settled in the search for a distortion that traps its hole. The charge of +1 may not be stable at all, since the state at a charge of 0 may lie lower.", "At a charge of +1, one Zn atom nearby moves 1.1 Å towards the site, and then has 3 Zn at 2.62 to 2.65 Å and 3 Sb at 2.94 Å. At a charge of −1, one Zn atom nearby moves 2.6 Å, into the empty site, and then has 3 Zn at 2.41 to 2.55 Å and 3 Ca at 3.23 to 3.27 Å. At a charge of −2, with one unpaired electron and 36% of the atoms' spin on two Zn and one Sb, one Zn atom nearby moves 2.6 Å, into the empty site, and then has 3 Zn at 2.43 to 2.55 Å and 3 Ca at 3.08 to 3.13 Å. At a charge of −3, one Zn atom nearby moves 2.6 Å, into the empty site, and then has 3 Zn at 2.44 to 2.58 Å and 3 Ca at 2.99 to 3.03 Å.", "At a charge of −2 the defect can capture a hole from the valence-band top, which frees 0.31 eV. The atoms then rearrange, by 28.1 amu^½ Å in mass-weighted distance, and give 0.19 eV to phonons, so the emission peaks at 0.12 eV. Of that relaxation, 0.03 eV is the correction for the cell's size, mostly for the ions' polarisation beyond it. The motion and its forces are only those within the cell. An atom moves by 1.5 Å or more, so that distance is too long if a like site lies nearer. By the forces that set off that motion, the phonons' mean energy is 9 meV, and so the Huang–Rhys factor is 21. That makes the band 0.10 eV wide at half its height in the cold, and 0.24 eV at 300 K. The two states' parabolas cross 0.02 eV up, which is the classical barrier to capture without light. Any error in HSE06's gap passes into these energies. One pair of parabolas doesn't describe so long a move, so the phonons' energy, the Huang–Rhys factor and the barrier can't be trusted. By these energies so much of what the capture frees goes to phonons that it would hardly give light, so its peak and width are only for information. In our tests in GaN, this method's emission peaks were 0.15 to 0.9 eV too low.", "That near the conduction-band bottom, and at so high a charge, (−1/−2) and (−2/−3) may not lie in the gap at all, given the error of the correction for the cell's size. Not every starting structure settled in the search for a distortion that traps a hole at a charge of −1, so a lower state at a charge of 0 may have been missed.", "These further numbers aren't settled. By r²SCAN+rVV10's own states, at +1, 0, −1, −2 and −3, (0/−1) lies 0.04 eV inside the valence band.", "The size correction reaches 1.5 eV, so the energy at a charge of −3 is less sure. The level (−1/−2) lies inside r²SCAN's own conduction band, and would leave the gap if it moved with that edge to HSE06's. The level (−2/−3) lies inside r²SCAN's own conduction band, and would leave the gap if it moved with that edge to HSE06's. The level (+1/−1) lies so near the valence-band top that the charge +1 may not be stable. The charge −2 is stable by only 0.08 eV, which is within this method's error, so it may not be stable at all. At a charge of −1, −2 and −3 it has in effect become Zn on Sb's site beside a vacancy of Zn. No barrier to that change was calculated, so a plain vacancy may persist, with other levels. Only the nearest neighbours are listed, so longer bonds may be left out.", "The remaining notes are on the crystal's structure and ground state.", "In r²SCAN+rVV10, a gap as narrow as this crystal's is often half the real one, or less."]}, "run_times": {"this_property": ["Our DFT code, r²SCAN single point, 2 runs (5 atoms): 6 s (75 k-points) and 7 s (375 k-points) on 4 vCPUs (AMD EPYC).", "Our DFT code, r²SCAN single point with band energies, 3 runs (5 atoms, 240 k-points): from 7 s (bands at 3 k-points) to 18 s (bands at 139 k-points) on 4 vCPUs, summing to 33 s.", "Our DFT code, HSE06 single point (5 atoms, 144 k-points): 20 s on 16 vCPUs (AMD EPYC).", "Our DFT code, HSE06 single point with band energies (5 atoms, 144 k-points, bands at 4 k-points): 43 s on 16 vCPUs (AMD EPYC).", "Our DFT code, r²SCAN single point with band energies (5 atoms, 196 k-points, bands at 4 k-points): 7 s on 4 vCPUs (AMD EPYC).", "Our DFT code, r²SCAN DFPT permittivity and Born charges with their ground state (5 atoms, 75 k-points): 2.3 min on 4 vCPUs (AMD EPYC).", "Our DFT code, r²SCAN DFPT Γ-point phonons with their ground state (5 atoms, 75 k-points): 4.5 min on 4 vCPUs (AMD EPYC).", "pydefect, finite-size charge corrections, 24 runs: 2 to 3 s each on 4 vCPUs, summing to 54 s.", "Its runs, timed or not, include those on the perfect crystal, and any on an element, but not those behind its hull of competing phases."]}}